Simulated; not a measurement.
{"formula": "BaAuScS3", "space_group": "P2_1/m", "property": "band gap", "method": {"name": "HSE06, without phonons or spin–orbit coupling, but for the values that name the coupling", "program": "dft", "known_error": "In our tests on 27 semiconductors to which it gave under 1 eV, HSE06 missed the measured gap by 0.2 eV on average."}, "notes": ["The change that spin–orbit coupling makes to the gap is from HSE06 made self-consistent with it.", "The remaining notes are on the crystal's structure and ground state.", "The ground state's two gaps alone don't show whether spin–orbit coupling has inverted the bands."], "values": {"band_gap_eV": 0.82, "gap_type": "direct", "valence_top_at": "Γ", "conduction_bottom_at": "Γ", "least_direct_gap_eV": 0.82, "band_gap_with_spin_orbit_eV": 0.77, "least_direct_gap_with_spin_orbit_eV": 0.77}, "structure": {"cell": {"a": 8.078, "b": 3.964, "c": 9.141, "beta": 107.84}, "sites": [["Ba", "2e", 0.2206, 0.25, 0.2515], ["Au", "2e", 0.1189, 0.25, 0.5879], ["Sc", "2e", 0.6764, 0.25, 0.1566], ["S", "2e", 0.1093, 0.25, 0.8617], ["S", "2e", 0.5473, 0.25, 0.863], ["S", "2e", 0.7112, 0.25, 0.4526]], "relaxed_in": "r²SCAN", "starting_structure": "a calculated one from the Open Quantum Materials Database"}, "ground_state": {"method": "r²SCAN", "program": "dft", "energy_above_hull_meV_per_atom": 102, "band_gap_eV": 0.25, "band_gap_with_spin_orbit_eV": 0.21, "magnetic_order": "none"}, "run_times": {"this_property": ["HSE06 single point with band energies, 6 runs (12 atoms): from 15 s (18 k-points, bands at 5 k-points) to 31 s (70 k-points, bands at 7 k-points) on 16 vCPUs (AMD EPYC), summing to 2.2 min.", "HSE06+SOC single point (12 atoms, 36 k-points): 2.1 min on 16 vCPUs (AMD EPYC).", "HSE06+SOC single point with band energies (12 atoms, 36 k-points, bands at 5 k-points): 93 s on 32 vCPUs (AMD EPYC).", "Together these used 2.0 vCPU-hours."]}}